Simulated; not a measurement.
{"formula": "Ba4Ta3VO12", "space_group": "Im-3m", "property": "plasma frequency and Fermi velocity", "method": {"name": "r²SCAN+U (U = 1 eV on V)", "program": "The DFT code and BoltzTraP2 26.3.1", "known_error": "In our tests on 28 metals, its plasma frequencies missed the measured ones by 13% in the median and were mostly too high, most of all in the magnets Fe and FeSn, at 1.7 and 2.6 times the measured."}, "notes": ["BoltzTraP2 interpolated the bands from 47 irreducible k-points. The sums over the Fermi surface are at 300 K, without spin–orbit coupling. The plasma frequency is Drude's, unscreened. All electrons are taken to have one mean free path λ, which isn't calculated. Correlations that make electrons heavier are left out.", "These figures depend on the U, and this method can leave a real Mott insulator metallic.", "These are the figures of the magnetic order that is given, and can change much with that order.", "The remaining notes are on the crystal's structure and ground state.", "r²SCAN+U can choose the wrong magnetic order, or give one to a crystal that really has none."], "caution": "The crystal's structure or ground state is in some doubt; see the notes after the results.", "structure": {"cell": {"a": 8.18}, "sites": [["Ba", "8c", 0.25, 0.25, 0.25], ["Ta", "6b", 0, 0.5, 0.5], ["V", "2a", 0, 0, 0], ["O", "12d", 0.25, 0, 0.5], ["O", "12e", 0.2597, 0, 0]], "relaxed_in": "r²SCAN+U (U = 1 eV on V)", "starting_structure": "a calculated one from the Alexandria database"}, "values": {"plasma_frequency_eV": 2.11, "rms_fermi_velocity_1e5_m_per_s": 4.05, "resistivity_times_mean_free_path_1e-16_ohm_m2": 45.3, "spin_polarisation_of_current_percent": -100}, "ground_state": {"method": "r²SCAN+U", "program": "dft", "energy_above_hull_meV_per_atom": 29, "magnetic_order": "ferromagnetic"}, "notes_on_the_results": {"notes": ["The mean plasma frequency is 0.00 eV for the majority spin and 2.11 eV for the minority spin, which add in squares. In these sums the two spins have 0.00 and 0.14 states per eV and atom. With one relaxation time, the current's spin polarisation is 100%, in favour of the minority spin.", "The remaining notes are on the crystal's structure and ground state.", "The V ions lie on a symmetry axis and, by a rough count from the net moment, may have their d level partly filled. Uniform strains that split it led to no clearly lower state, but no run started from a Jahn–Teller distortion that alternates from ion to ion. So r²SCAN+U could have missed a gap that needs such a distortion, or an order of the orbitals or charges.", "The ground state's Fermi level lies about 0.6 eV above a gap of about 0.4 eV, with 1 electron between them for every 20 atoms.", "The crystal comes out as a metal with its U, which suits insulators: a U favours moments, and an order of charges or orbitals that would open a gap can be missed."]}, "run_times": {"this_property": ["r²SCAN+U single point with band energies, 3 runs (20 atoms, 8×8×8 k-mesh, spin-polarised): from 19 s (bands at 20 k-points) to 73 s (bands at 320 k-points) on 16 vCPUs (AMD EPYC), summing to 1.9 min.", "BoltzTraP2, band interpolation and Boltzmann transport, 2 runs (20 atoms, 6 bands): 3 s (20 irreducible k-points) and 3 s (47 irreducible k-points) on 4 vCPUs (AMD EPYC).", "Together these used 30 vCPU-minutes."]}}